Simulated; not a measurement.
{"material": "amorphous Si₆₉N₂₄H₇ at 2.191 g/cm³", "family": "covalent amorphous films", "design": {"base": "Si", "second": "N", "second_percent": 24, "third": "H", "third_percent": 7, "fourth": null, "fourth_percent": 0, "packing": 87}, "nominal_atomic_percent": {"H": 7.0, "N": 24.0, "Si": 69.0}, "method": "One cell of this glass, which learned potentials quenched from the melt and DFT then relaxed. One cell's values scatter about the glass's. Springs hindered gas molecules from forming while it was hot, and where there is Si they also hinder any O from bonding to C or H. The density is an input. So fast a quench leaves far more dangling bonds than a real film has, and the composition may really crystallise or unmix. VASP then calculated the cells in r²SCAN+rVV10 at one k-point, without spin. A cell counts as relaxed if no force is over 0.15 eV/Å. A learned potential proposes how the ions follow a strain or a field, and directions in which it slides are pinned. That can leave one cell's modulus a fifth too high. The moduli are Voigt's averages, an upper bound. Neighbours are counted within 0.4 Å of the sum of their covalent radii but not across four-membered rings, and their means are over the atoms other than hydrogen. The mean bond length averages each kind of bond's median, and leaves out bonds to hydrogen. The formation energy is from the elements' crystals and molecules, whose runs had their own cutoff and k-meshes, with no correction. The electrons' responses are plain r²SCAN's. The spectrum is of independent electrons on a finer mesh, with the empty bands raised by HSE06's shift. The index is at 633 nm, from ε∞ in a finite field, with that spectrum's dispersion. A defect's absorption can pull a cell's index below √ε∞.", "check_against_measurements": {"summary": "Against measurements on deposited films, at their measured densities, this method's mean error, and its root-mean-square error in a change, were: Young's modulus 15% high and 31% (9 cases, and 4 with no value); index 31% high and 76% (10 cases, and 7 with no value); dielectric constant κ 4% low and 23% (13 cases, and 1 with no value). Over amorphous materials of all sorts, they were 1% high and 2% for 50 bond lengths, and 1% high and 13% for 53 coordination numbers. The index did no better than predicting no change. No formation energy or thermal conductivity was compared.", "properties": {"Young's modulus": {"bar": "missed, with an error in a change of 31%, against a bar of 22% and 143% for predicting no change", "least_change_taken_as_resolved": "37%"}, "dielectric constant κ": {"bar": "missed, with an error in a change of 23%, against a bar of 15% and 40% for predicting no change", "least_change_taken_as_resolved": "27%"}, "mean bond length": {"bar": "missed, with an error in a change of 2.7% among films, against a bar of 2% and 22% for predicting no change", "least_change_taken_as_resolved": "4%"}, "mean coordination number": {"bar": "missed, with an error in a change of 13% (15% among films), against a bar of 10% and 69% for predicting no change", "least_change_taken_as_resolved": "17%"}}, "failed": {"refractive index": "an error in a change of 76%, against a bar of 3.5% and 18% for predicting no change"}}, "atoms_in_the_cell": {"H": 7, "N": 25, "Si": 72}, "density_g_per_cm3": 2.191, "youngs_modulus_gpa": 102.837, "mean_coordination": 3.68, "mean_bond_length_angstrom": 2.12, "formation_energy_ev_per_atom": -0.2, "pressure_gpa": -3.357, "bulk_modulus_gpa": 60.452, "shear_modulus_gpa": 42.268, "failures": [], "structure_from_the_learned_potential": {"cubic_cell_side_angstrom": 12.172, "positions_angstrom": {"H": [[4.394, 3.258, 4.146], [11.455, 9.853, 8.694], [2.585, 1.528, 9.729], [11.361, 2.671, 9.215], [11.385, 5.935, 12.117], [4.074, 2.731, 11.268], [1.731, 6.727, 11.291]], "N": [[7.192, 6.666, 7.298], [6.181, 5.475, 9.704], [6.175, 6.503, 4.554], [11.201, 5.065, 2.436], [9.992, 5.948, 6.375], [6.291, 4.434, 2.784], [9.551, 7.873, 7.851], [1.346, 3.946, 3.409], [8.263, 4.364, 8.045], [1.22, 1.96, 1.365], [3.933, 5.349, 11.715], [1.409, 4.739, 0.762], [9.036, 6.124, 9.595], [8.407, 8.06, 5.345], [8.657, 4.807, 1.194], [11.044, 3.334, 0.384], [4.378, 6.733, 8.034], [10.845, 0.571, 0.649], [6.223, 3.791, 0.125], [8.804, 5.188, 3.922], [6.865, 3.969, 5.528], [11.119, 2.208, 3.039], [2.795, 7.238, 1.438], [3.75, 3.495, 1.636], [5.505, 8.601, 6.172]], "Si": [[9.871, 4.63, 5.254], [5.315, 4.283, 6.323], [5.661, 9.715, 9.977], [8.916, 11.502, 10.097], [2.387, 11.115, 7.913], [7.083, 0.714, 10.837], [2.133, 5.352, 4.237], [1.924, 2.249, 6.358], [9.572, 8.001, 1.98], [3.928, 2.854, 7.457], [9.497, 0.132, 7.852], [2.127, 7.478, 3.087], [5.89, 5.794, 8.002], [10.259, 0.794, 3.793], [7.703, 1.213, 6.674], [5.036, 3.226, 2.819], [4.46, 3.788, 0.041], [7.08, 5.05, 4.197], [11.318, 9.532, 1.421], [9.577, 5.665, 2.457], [3.069, 0.117, 9.839], [4.247, 8.297, 1.434], [3.96, 0.507, 2.914], [9.898, 7.727, 6.226], [2.4, 11.189, 11.779], [7.852, 4.829, 9.672], [0.619, 0.47, 7.334], [0.461, 9.209, 3.308], [6.886, 4.954, 1.265], [2.969, 5.114, 8.417], [3.643, 9.321, 3.478], [6.172, 7.142, 0.69], [6.141, 12.03, 0.654], [2.158, 8.759, 8.285], [11.093, 9.484, 5.094], [8.98, 9.072, 4.069], [11.624, 1.94, 1.349], [1.943, 11.076, 3.32], [7.429, 3.027, 11.23], [11.858, 4.865, 0.829], [4.082, 11.629, 6.281], [11.678, 3.843, 3.636], [4.546, 10.184, 12.122], [5.149, 6.339, 10.88], [3.975, 7.706, 6.57], [9.33, 3.493, 0.359], [8.854, 6.108, 7.775], [7.306, 10.656, 3.907], [11.31, 1.182, 9.069], [2.167, 0.447, 1.451], [10.129, 11.572, 1.807], [11.006, 12.073, 11.144], [7.794, 10.78, 1.607], [12.029, 8.765, 9.559], [2.717, 0.605, 4.811], [5.255, 9.948, 5.079], [7.872, 0.711, 4.338], [0.228, 10.146, 11.49], [2.455, 6.033, 0.198], [1.763, 4.649, 6.42], [11.002, 11.765, 5.932], [6.85, 7.509, 5.842], [8.049, 9.335, 10.481], [4.122, 7.92, 9.427], [7.897, 8.706, 0.557], [6.142, 1.185, 2.631], [5.378, 12.051, 9.475], [4.444, 5.96, 4.965], [9.632, 7.79, 9.52], [8.195, 3.465, 6.572], [5.469, 0.947, 7.437], [2.001, 3.478, 1.845]]}}, "structure_relaxed_by_dft": {"cubic_cell_side_angstrom": 12.172, "positions_angstrom": {"H": [[4.345, 3.248, 4.198], [11.519, 9.893, 8.609], [2.585, 1.548, 9.766], [11.405, 2.662, 9.208], [11.369, 5.974, 12.129], [4.075, 2.688, 11.287], [1.76, 6.725, 11.262]], "N": [[7.216, 6.664, 7.282], [6.213, 5.519, 9.738], [6.142, 6.491, 4.587], [11.188, 5.069, 2.456], [9.987, 5.932, 6.351], [6.274, 4.395, 2.808], [9.576, 7.852, 7.831], [1.327, 3.955, 3.4], [8.261, 4.373, 8.06], [1.227, 1.963, 1.346], [3.958, 5.344, 11.745], [1.404, 4.752, 0.77], [9.049, 6.142, 9.593], [8.424, 8.056, 5.328], [8.649, 4.788, 1.227], [11.042, 3.353, 0.416], [4.572, 6.988, 8.11], [10.849, 0.568, 0.623], [6.224, 3.777, 0.142], [8.769, 5.167, 3.93], [6.807, 3.977, 5.581], [11.138, 2.188, 3.029], [2.819, 7.207, 1.453], [3.742, 3.498, 1.652], [5.541, 8.655, 6.138]], "Si": [[9.835, 4.6, 5.266], [5.266, 4.311, 6.422], [5.711, 9.778, 10.057], [8.933, 11.507, 10.099], [2.426, 11.157, 7.886], [7.089, 0.724, 10.828], [2.092, 5.347, 4.284], [1.893, 2.231, 6.213], [9.572, 7.999, 1.969], [3.861, 2.77, 7.378], [9.494, 0.128, 7.837], [2.101, 7.473, 3.086], [5.884, 5.867, 8.042], [10.284, 0.773, 3.777], [7.703, 1.211, 6.689], [4.989, 3.221, 2.866], [4.464, 3.766, 0.048], [7.04, 5.037, 4.238], [11.323, 9.513, 1.376], [9.564, 5.672, 2.48], [3.079, 0.139, 9.828], [4.274, 8.273, 1.438], [3.93, 0.507, 2.895], [9.916, 7.703, 6.208], [2.398, 11.184, 11.744], [7.871, 4.853, 9.68], [0.642, 0.462, 7.27], [0.461, 9.213, 3.261], [6.873, 4.937, 1.29], [2.702, 4.657, 8.429], [3.683, 9.289, 3.45], [6.199, 7.136, 0.714], [6.13, 12.058, 0.649], [2.236, 8.831, 8.349], [11.081, 9.48, 5.037], [8.976, 9.078, 4.048], [11.629, 1.937, 1.334], [1.946, 11.061, 3.255], [7.424, 3.042, 11.226], [11.854, 4.897, 0.846], [4.111, 11.638, 6.233], [11.67, 3.827, 3.64], [4.57, 10.21, 12.167], [5.178, 6.344, 10.918], [4.045, 7.749, 6.643], [9.335, 3.508, 0.354], [8.854, 6.109, 7.756], [7.323, 10.682, 3.899], [11.337, 1.177, 9.026], [2.159, 0.441, 1.402], [10.125, 11.56, 1.783], [11.028, 12.089, 11.104], [7.775, 10.788, 1.608], [12.038, 8.8, 9.513], [2.662, 0.541, 4.779], [5.275, 9.974, 5.04], [7.896, 0.739, 4.344], [0.241, 10.144, 11.462], [2.464, 6.031, 0.191], [1.478, 4.575, 6.434], [11.005, 11.733, 5.93], [6.865, 7.518, 5.836], [8.09, 9.34, 10.484], [4.226, 8.004, 9.491], [7.894, 8.723, 0.555], [6.131, 1.151, 2.658], [5.389, 12.062, 9.461], [4.416, 5.97, 5.051], [9.655, 7.789, 9.497], [8.155, 3.472, 6.596], [5.46, 0.938, 7.418], [1.996, 3.488, 1.847]]}}, "run_times": ["melt and quenches on learned NEPs in LAMMPS, and an anneal on PET-MAD-S 1.6, 6 runs (103 to 109 atoms): 4,267 to 8,671 s each on 4 vCPUs (AMD EPYC).", "r²SCAN+rVV10 relaxation in VASP, 6 runs (103 to 109 atoms): 268 to 1,037 s each on 16 vCPUs (AMD EPYC, Intel Xeon).", "r²SCAN response to a field in VASP, with no result: 79 s on 16 vCPUs (AMD EPYC).", "r²SCAN+rVV10 elastic constants in VASP, 6 runs (103 to 109 atoms): 973 to 2,588 s each on 16 vCPUs (AMD EPYC, Intel Xeon).", "HSE06 levels in VASP, 4 runs (103 to 109 atoms): 141 to 936 s each on 16 vCPUs (AMD EPYC).", "r²SCAN optical spectrum in VASP, 4 runs (103 to 109 atoms): 513 to 874 s each on 16 vCPUs (AMD EPYC).", "r²SCAN response to a field in VASP, 3 runs (103 to 109 atoms): 1,529 to 2,649 s each on 16 vCPUs (AMD EPYC).", "r²SCAN response to a field in VASP (again, by damped steps, as the Born charges had missed their sum rule), 2 runs (103 to 104 atoms): 4,232 to 7,458 s each on 16 vCPUs (AMD EPYC).", "r²SCAN+rVV10 force constants in VASP, 3 runs (103 to 109 atoms): 888 to 1,302 s each on 16 vCPUs (AMD EPYC)."]}